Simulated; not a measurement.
{"what": "the Ti 2p, Hf 4f and O 1s XPS lines at a defect", "defect": "a vacancy of O", "place": "2.0 Å from the electrode's outer plane at interface 1", "stack": "amorphous HfO₂ between TiN(001) electrodes", "series": ["XPS lines: A vacancy of O, in a stack of amorphous HfO₂ between TiN(001) electrodes, by its depth", "XPS lines: A vacancy of O at the interface, for amorphous HfO₂ between electrodes, by the electrode"], "model": "The clean cell has 289 atoms and an area of 116 Å², with sides of 10.8 and 10.8 Å. It repeats the electrode and the oxide with no vacuum, so it's a shorted capacitor with two interfaces, whose outer planes of metal are 18.8 Å apart. The electrode is 5 atomic planes of rock-salt TiN(001). It has r²SCAN's lattice. The oxide has its exact formula, with no further oxygen for the electrode. So thin a glass lies partly in layers along the electrodes. The learned potential PET-MAD melted the oxide and cooled it over 19 ps to its bulk's density, with springs that kept the electrode whole and the layers from mixing. r²SCAN took the lowest of 3 such stacks, tried 14 local disturbances on it (none of the last round lowered it by over 0.06 eV), and relaxed its atoms and period. It is one model, and a real interface has many structures. A barrier comes from a straight line through the oxide's inner potentials, extended towards the metal, though in a glass they can bend. ", "method": "XPS binding energies by ΔSCF in VASP 6.6.1, with plane waves to 420 eV and PAW potentials, in the meta-GGA r²SCAN, the meta-GGA LAK and the GGA PBEsol, each self-consistent. A binding energy is the total energy with one core electron taken from one atom, less the ground state's, with the atoms held. The valence electrons relax about the hole. The hole is spherical and has no spin, and the other core electrons are frozen, so there are no multiplets, spin–orbit splittings, satellites or widths. The structures were relaxed beforehand in our DFT code's r²SCAN. The runs have the one k-point (¼, ¼, 0), 0.2 eV of Gaussian smearing and no spin. The electron goes to the Fermi level, so the cell stays neutral. The hole's periodic images are removed by this study's own model of a Gaussian charge between grounded plates, with the oxide's calculated optical permittivity. The metal's electrons screen the hole, partly on its own atom, whose gain is counted in the bands within about 1 eV of the Fermi level. Holes are made only in the metal and within about 5.5 Å of it, since in so small a cell a further one and its images can pull the oxide's conduction band down to the Fermi level. The defect has the lowest form that a search found near its site, from starts that were built by rule or proposed by learned potentials. It's named as it was built, and its bonds show what it became. Only a few of the added and near atoms have a hole. Most near ones were picked for a bond to an added atom or for the largest change of their potential in our DFT code, so they aren't typical. The Fermi level sets its charge. Its own images are removed by that model too, with the static permittivity and a charge that is fitted to the far atoms' levels. The PAW files are Hf_sv_GW, N, O and Ti_sv. Where mixing didn't settle, a run went on by direct minimisation, and any error from FEXCP is that first try's.", "known_errors": "Against measurements, this study's HSE06 values (r²SCAN's at metals) were off on average by 0.32 eV (28.4%) in 55 shifts of atoms at interfaces or defects (with the right sign in 50 of the 51 of 0.3 eV or more), 0.33 eV (12.1%) in 16 shifts between layers (with the right sign in 16 of the 16 of 0.3 eV or more) and 0.42 eV (42% of a typical shift of 1 eV) in 38 lines counted from another element's or from a metal's Fermi level. Our marks are 25% with nine right signs in ten for each of the first two groups, and 0.5 eV for the third. By those, the first misses. Without GeO₂'s values, whose miss led us to change Ge's PAW file, the first group was 0.29 eV (26.6%) off, and the first misses. 49 more measured values have no calculated one. A measured peak's assignment to a bonding is itself often inferred, and some were measured on another shell, as Ga's and Ge's 3d. Of the shifts in the first two groups, O's 12 were 0.50 eV (32.1%) off. As a test of the frozen core, HSE06's shifts between gas molecules were set against all-electron ΔSCF in PySCF: Ti 2p was, in one shift, 0.29 eV (7%) too large; Hf 4f was, on average over 3 shifts, 0.29 eV (21%) too large; O 1s was, on average over 15 shifts, 0.02 eV (1%) off. The oxide's binding energies include this model's interface dipole, and are probably too high: against 18 measurements, such stacks' barriers for electrons in our DFT code's HSE06 were 0.8 eV off on average (25%) with oxidised interfaces and 1.3 eV (42%) with stoichiometric ones, mostly too low. In r²SCAN, in two stacks on Ru, a 4 × 4 mesh of k-points lowered the metal's line by 0.12 to 0.13 eV, which can be most of a metal atom's shift, and six of the oxide's by up to 0.06 eV (6% of a shift of 1 eV). In four stacks, twice the area moved eight of the oxide's lines by −0.07 to +0.12 eV. It raised most those whose hole draws part of an electron into the oxide, as happens where the barrier is low. ", "notes": ["No value is given where the hole and its periodic images pull an empty level of the oxide down to the Fermi level, and so draw electrons from the metal, which sudden photoemission need not do. That is so in r²SCAN, LAK and PBEsol for Hf245 in the clean stack, Hf204 in the clean stack and Hf162 in the clean stack.", "A hole within 3.5 Å of the metal can take much of an electron from it. Its value is then that of this well-screened state, which lies up to about 1 eV under the poorly screened one, may hold only part of the line's intensity, and doesn't count in a mean line. That is so in r²SCAN and LAK for Hf281 in the clean stack, and in PBEsol for Hf281 with the defect."], "conventions": "A shift is positive where the binding energy is higher, and counts from a layer's mean line in the clean stack: Ti 2p from that of the electrode and Hf 4f and O 1s from that of the amorphous HfO₂. A mean line is that of the layer's regular inner atoms, with their mean initial state and the mean screening of up to three of them. In the oxide they are those 3 to 5.5 Å from the metal, which screens them more than it would a thick film, and so unevenly that this zero is uncertain by a few tenths of an eV. A shift's initial-state part is that of the core's Kohn–Sham level in the ground state, and its final-state part is the rest, which comes from how the hole is screened. Each binding energy is calculated as a difference from the same line in a gas, and put on an absolute scale by the measured Ti 2p₃/₂ at 465.4 eV in TiCl₄ (as given in Kahk, Faraday Discuss., 236, 364, 2022) and O 1s at 539.9 eV in H₂O (as given in Huang, J. Chem. Theory Comput., 20, 7990, 2024). A shift uses no measured value. Bader charges are our DFT code's, in r²SCAN, without the hole. Atoms keep their numbers in the clean stack. A depth counts from the plane that divides two layers, which an interface's own atoms can lie on either side of. Added atoms follow the last. A change is an atom's binding energy with the defect, less its own in the clean stack. Places in Å count from the defect's centre, with z across the layers.", "mean_lines_of_the_clean_stack": [{"line": "Ti 2p", "layer": "electrode", "inner_atoms": 13, "of_which_a_hole_counts_in_the_mean": 1, "shift_eV": "the zero", "Ti 2p₃/₂ binding energy from the Fermi level, eV": {"r²SCAN": 455.18, "LAK": 455.05, "PBEsol": 455.61}, "standard_deviation_of_their_initial_state_shifts_in_PBEsol_eV": 0.03}, {"line": "Hf 4f", "layer": "amorphous HfO₂", "inner_atoms": 13, "of_which_a_hole_counts_in_the_mean": 0, "shift_eV": "the zero", "standard_deviation_of_their_initial_state_shifts_in_PBEsol_eV": 0.35}, {"line": "O 1s", "layer": "amorphous HfO₂", "inner_atoms": 30, "of_which_a_hole_counts_in_the_mean": 3, "shift_eV": "the zero", "O 1s binding energy from the Fermi level, eV": {"r²SCAN": 531.38, "LAK": 531.43, "PBEsol": 531.34}, "standard_deviation_of_their_initial_state_shifts_in_PBEsol_eV": 0.25, "part of the line that is screening by the other layers, in the continuum model, eV": -0.3}], "the_same_atoms_in_the_clean_stack": [{"atom": "Ti117", "place": "in the electrode's outer plane at interface 1", "bonds_angstrom": {"O150": 2.057, "N83": 2.058, "N112": 2.059, "N113": 2.102, "N106": 2.144, "N107": 2.166}, "bader_charge": 1.91, "Ti 2p shift, eV": {"r²SCAN": 0.13, "LAK": 0.14, "PBEsol": 0.09}, "parts_of_PBEsol's_shift_eV": {"initial_state": 0.09, "final_state": 0.0}, "Ti 2p₃/₂ binding energy from the Fermi level, eV": {"r²SCAN": 455.31, "LAK": 455.19, "PBEsol": 455.7}}, {"atom": "Hf281", "place": "2.8 Å into the amorphous HfO₂ from the electrode's outer plane at interface 1", "bonds_angstrom": {"O150": 1.996, "O153": 2.031, "O289": 2.112, "O200": 2.12, "O216": 2.195, "O235": 2.516, "N112": 2.743}, "bader_charge": 2.71, "Hf 4f binding energy from the Fermi level, less that of gaseous HfF₄ from the vacuum, eV": {"r²SCAN": -7.92, "LAK": -7.73, "PBEsol": -8.02}, "its_gain_of_electrons_with_the_hole_in_r²SCAN": 0.38}, {"atom": "O153", "place": "4.3 Å into the amorphous HfO₂ from the electrode's outer plane at interface 1", "bonds_angstrom": {"Hf221": 1.911, "Hf281": 2.031}, "bond_angles_degrees": [126], "bader_charge": -1.29, "O 1s shift, eV": {"r²SCAN": -0.64, "LAK": -0.61, "PBEsol": -0.64}, "parts_of_PBEsol's_shift_eV": {"initial_state": -0.72, "final_state": 0.08}, "O 1s binding energy from the Fermi level, eV": {"r²SCAN": 530.74, "LAK": 530.82, "PBEsol": 530.7}, "its_gain_of_electrons_with_the_hole_in_r²SCAN": 0.0}], "with_the_defect": [{"place": "2.0 Å into the amorphous HfO₂ from the electrode's outer plane at interface 1", "new_bonds_angstrom": {"O153–Hf176": 2.27}, "atoms_with_a_hole": [{"atom": "Ti117", "which": "2.1 Å from the defect's centre", "place": "in the electrode's outer plane at interface 1", "bonds_angstrom": {"N83": 2.027, "N112": 2.059, "N107": 2.116, "N106": 2.125, "N113": 2.137}, "bader_charge": 1.53, "Ti 2p shift, eV": {"r²SCAN": -0.36, "LAK": -0.32, "PBEsol": -0.4}, "parts_of_PBEsol's_shift_eV": {"initial_state": -0.51, "final_state": 0.11}, "Ti 2p₃/₂ binding energy from the Fermi level, eV": {"r²SCAN": 454.82, "LAK": 454.73, "PBEsol": 455.21}, "change_eV": {"r²SCAN": -0.49, "LAK": -0.46, "PBEsol": -0.49}, "parts_of_PBEsol's_change_eV": {"initial_state": -0.6, "final_state": 0.11}}, {"atom": "Hf281", "which": "1.8 Å from the defect's centre", "place": "2.4 Å into the amorphous HfO₂ from the electrode's outer plane at interface 1", "bonds_angstrom": {"O153": 2.047, "O216": 2.104, "O289": 2.131, "O200": 2.209, "N112": 2.326, "O235": 2.484}, "bader_charge": 2.38, "Hf 4f binding energy from the Fermi level, less that of gaseous HfF₄ from the vacuum, eV": {"r²SCAN": -8.78, "LAK": -8.63, "PBEsol": -8.71}, "its_gain_of_electrons_with_the_hole_in_r²SCAN": 0.16, "change_eV": {"r²SCAN": -0.86, "LAK": -0.9, "PBEsol": -0.69}, "parts_of_PBEsol's_change_eV": {"initial_state": -0.05, "final_state": -0.64}}, {"atom": "O153", "which": "1.7 Å from the defect's centre", "place": "3.5 Å into the amorphous HfO₂ from the electrode's outer plane at interface 1", "bonds_angstrom": {"Hf221": 2.009, "Hf281": 2.047, "Hf176": 2.267}, "bond_angles_degrees": [98, 106, 134], "bader_charge": -1.36, "O 1s shift, eV": {"r²SCAN": 0.01, "LAK": -0.04, "PBEsol": 0.06}, "parts_of_PBEsol's_shift_eV": {"initial_state": 0.18, "final_state": -0.12}, "O 1s binding energy from the Fermi level, eV": {"r²SCAN": 531.38, "LAK": 531.39, "PBEsol": 531.4}, "its_gain_of_electrons_with_the_hole_in_r²SCAN": 0.0, "change_eV": {"r²SCAN": 0.65, "LAK": 0.58, "PBEsol": 0.7}, "parts_of_PBEsol's_change_eV": {"initial_state": 0.9, "final_state": -0.2}}], "near_atoms_angstrom": {"O153": [-0.65, -0.25, 1.53], "Hf176": [-0.45, 1.62, 0.27], "Hf281": [0.24, -1.76, 0.46], "Ti117": [0.05, -0.04, -2.1], "N112": [0.39, -2.05, -1.84], "N107": [-0.36, 2.03, -1.91], "O216": [2.3, -1.71, 0.04], "O257": [1.62, 2.38, 0.16], "N113": [-2.05, -0.41, -2.05], "O193": [-2.4, 1.7, -0.01], "N106": [2.12, 0.42, -2.01], "O289": [-1.65, -2.7, 0.14], "O158": [1.86, 0.39, 2.55], "O237": [-0.39, 2.26, 2.26], "Hf221": [-0.3, 0.57, 3.33], "O200": [1.31, -2.35, 2.29], "Ti116": [2.54, -1.58, -1.94]}, "PBEsol's initial-state changes of the near atoms' lines, with no hole, eV": {"O153 1s": 0.9, "Hf176 4f": 0.29, "Hf281 4f": -0.05, "Ti117 2p": -0.6, "N112 1s": 0.17, "N107 1s": 0.0, "O216 1s": 0.16, "O257 1s": 0.05, "N113 1s": 0.07, "O193 1s": 0.07, "N106 1s": 0.07, "O289 1s": 0.05, "O158 1s": 0.08, "O237 1s": 0.05, "Hf221 4f": 0.53, "O200 1s": -0.06, "Ti116 2p": -0.07}}], "agreement_of_the_functionals_on_the_changes": {"margin": 0.1, "all methods": {"on_each_atom's_sign": {"agree": 3, "disagree": 0}, "on_each_pair's_order": {"agree": 3, "disagree": 0}}, "LAK against r²SCAN": {"on_each_atom's_sign": {"agree": 3, "disagree": 0}, "on_each_pair's_order": {"agree": 3, "disagree": 0}, "mean_difference": -0.0267, "mean_absolute_difference_as_percent_of_the_mean_size": 7.0, "mean_absolute_difference_in_changes_between_atoms_as_percent_of_their_mean_size": 6.6}, "PBEsol against r²SCAN": {"on_each_atom's_sign": {"agree": 3, "disagree": 0}, "on_each_pair's_order": {"agree": 3, "disagree": 0}, "mean_difference": 0.0733, "mean_absolute_difference_as_percent_of_the_mean_size": 11.0, "mean_absolute_difference_in_changes_between_atoms_as_percent_of_their_mean_size": 11.3}}, "median minutes for one hole on 32 CPUs, with each functional starting from the last one's orbitals": {"PBEsol": 12.8, "r²SCAN": 11.0, "LAK": 10.3}, "run_times": ["single points of the ground state in VASP, in PBEsol, then r²SCAN, then LAK, 2 runs (288 to 289 atoms): 1,468 to 2,048 s each on 32 vCPUs (AMD EPYC, Intel Xeon).", "single points with a core hole in VASP, in PBEsol, then r²SCAN, then LAK, 13 runs (288 to 289 atoms): 1,345 to 6,157 s each on 32 vCPUs (AMD EPYC, Intel Xeon)."]}